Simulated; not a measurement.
{"formula": "Mn6NiPdN2", "space_group": "P4/mmm", "property": "magnetocrystalline anisotropy and orbital moments", "method": {"name": "r²SCAN with spin–orbit coupling, in the projected form, by second variation, summed by tetrahedra, without the spins' canting", "program": "dft", "known_error": "On 20 ferromagnetic metals in our tests, given their measured structures and orders, it had the measured easy direction for 16 and the anisotropy constant within a factor of two for 10, but another order can reverse its sign. r²SCAN has no unique form for spins that can tilt. On 60 random magnets with small cells, in the DFT code but with smearing, older PAW data and coarser k-meshes, the spin–orbit part in its multicollinear form, which we trust less, differed from the projected form's by a median of 21%, and had the other sign for 6."}, "notes": ["The anisotropy is for 0 K, and includes the dipolar energy. We haven't tested the orbital moments against measurements.", "The remaining notes are on the crystal's structure and ground state.", "r²SCAN can give a metal moments that are too large, or that the real one lacks, and can choose the wrong order.", "r²SCAN's large moments on Mn made several metals' volumes over 5% too large in our tests."], "caution": "The crystal's structure or ground state is in some doubt; see the notes after the results.", "structure": {"cell": {"a": 3.95, "c": 7.777}, "sites": [["Mn", "1a", 0, 0, 0], ["Mn", "1b", 0, 0, 0.5], ["Mn", "4i", 0, 0.5, 0.2405], ["Ni", "1c", 0.5, 0.5, 0], ["Pd", "1d", 0.5, 0.5, 0.5], ["N", "2g", 0, 0, 0.2488]], "relaxed_in": "r²SCAN", "starting_structure": "a calculated one, made by putting other elements into a structure from the Materials Project or the Crystallography Open Database and relaxing it with the learned potential PET-OMat"}, "values": {"anisotropy_constant_MJ_per_m3": -0.068, "anisotropy_energy_meV_per_magnetic_atom": -0.0086, "easy_plane_at_right_angles_to": "c", "direction_is_clear_of_the_k_point_error": false, "orbital_moments_μB": {"spins along c": {"Mn1": 0.023, "Mn2": 0.014, "Mn3": 0.004, "Ni": 0.039, "Pd": 0.022}, "spins along a": {"Mn1": 0.005, "Mn2": 0.003, "Mn3": 0.01, "Ni": 0.029, "Pd": 0.014}}}, "ground_state": {"method": "r²SCAN", "program": "dft", "energy_above_hull_meV_per_atom": 27, "magnetic_order": "ferrimagnetic"}, "notes_on_the_results": {"notes": ["In the calculated order, spins are opposed in half of the Mn1–Mn3 pairs at 2.72 Å and in all of the Mn3–Mn3 pairs at 2.79 Å. An element's sites are numbered as they come in the structure. The real crystal's pattern can be another.", "Spin–orbit coupling is added to the collinear state by second variation. In r²SCAN the spin moments within atomic spheres are Mn1 −2.88; Mn2 3.13; Mn3 3.24 and −3.19; Ni −0.38; Pd 0.15 μB. The magnetic atoms are taken to be those of Mn1, Mn2 and Mn3.", "The spins come out lying in the plane at right angles to c. Along c they cost 0.0086 meV per magnetic atom more, so K = −0.068 MJ/m³, to within about 0.045 from the k-points and how they are summed. K is too near its error, so which direction is easier isn't settled.", "In meV per magnetic atom, the energy along a less that along c is made of −0.0224 from spin–orbit coupling in second variation with smearing, +0.0018 from removing the smearing and +0.0120 from the dipolar fields between the atoms (without a sample's shape). Half the change in each element's spin–orbit energy is Mn −0.0080, Ni −0.0044, Pd −0.0092, N +0.0004. That splits what two elements cause together equally between them, and would add up to the first part if second order were exact.", "Orbital moments are means over a site's atoms, projected on orthogonalised (Löwdin) atomic orbitals, in second variation, and positive where parallel to the atom's spin.", "The dipolar part is summed over the spin density of the run without spin–orbit coupling. It leaves out each atom's field on itself, taking an atom to be all the points that lie nearest to it. With touching spheres as the atoms, it would be +0.0133 meV per magnetic atom, in place of +0.0120.", "In its projected form, r²SCAN sees the spin density only along the direction that is being tested, so a tilt of the spins away from that direction has no exchange field. Symmetry lets the spins cant when they lie along some of these directions. The projected form leaves out the energy of that canting, which can exceed the whole anisotropy, and reverse its sign.", "The finest k-mesh has 3,456 points. The directions' energies are summed on it by tetrahedra, which have no smearing but converge more slowly with the k-mesh. The density, the spin and orbital moments and the elements' shares have a Gaussian smearing of 0.1 eV. The PAW data and the cutoff, of 561 eV, are the defaults of the DFT code.", "The remaining notes are on the crystal's structure and ground state.", "In its magnetic order, a distortion shifts atoms by up to 0.05 Å, which is averaged out in the structure that is given."]}, "run_times": {"this_property": ["r²SCAN single point (10 atoms, 432 k-points, spin-polarised): 51 s on 4 vCPUs (Intel Xeon).", "NumPy and SciPy, dipolar sum over the spin density: 6 s on 4 vCPUs (Intel Xeon).", "r²SCAN single point with force-theorem magnetic anisotropy, continued from the converged state (10 atoms, 432 k-points, 3,456-point k-mesh for the non-self-consistent bands, spin-polarised): 5.9 min on 4 vCPUs (Intel Xeon).", "Together these used 27 vCPU-minutes."]}}